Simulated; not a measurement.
{"formula": "NaAgAl2Te4", "space_group": "I-4", "property": "spin–orbit splittings at the band edges", "method": {"name": "r²SCAN with spin–orbit coupling", "program": "dft", "known_error": "In our tests on 11 semiconductors with no atom heavier than tellurium, r²SCAN's split-off energies were typically 5% under the measured ones (in Carrier and Wei, arXiv:cond-mat/0403409), while its gaps are usually too narrow, and its spin splittings have had only one test against measurement (Sakano et al., arXiv:1205.3005)."}, "notes": ["The bands, and so the gap, were made self-consistent with spin–orbit coupling, with no atom moved.", "Coordinates of k are in the reciprocal axes of the conventional cell.", "The remaining notes are on the crystal's structure and ground state.", "r²SCAN+rVV10 puts Cu's and Ag's filled d levels too high, so such a compound's gap is typically 0.6 to 1.1 eV too narrow, and can close.", "With spin–orbit coupling a gap in r²SCAN+rVV10 is usually too narrow, so it needn't be nearer the real one than the gap without."], "structure": {"cell": {"a": 6.638, "c": 11.567}, "sites": [["Na", "2a", 0, 0, 0], ["Ag", "2c", 0, 0.5, 0.25], ["Al", "2b", 0, 0, 0.5], ["Al", "2d", 0, 0.5, 0.75], ["Te", "8g", 0.2143, 0.2401, 0.63]], "relaxed_in": "r²SCAN+rVV10", "starting_structure": "a calculated one from the Open Quantum Materials Database"}, "values": {"r²SCAN_gap_without_the_coupling_eV": 2.05, "r²SCAN_gap_with_the_coupling_eV": 1.89, "valence_top_at": "near k = (0.04, 0, 0)", "conduction_bottom_at": "Γ", "valence_split_off_energy_eV": 0.71, "valence_spin_splitting_meV": 33, "valence_spin_splitting_coefficient_α_eV_Å": 0.4, "conduction_spin_splitting_meV": 0, "conduction_spin_splitting_coefficient_α_eV_Å": "under 0.05"}, "ground_state": {"method": "r²SCAN+rVV10", "program": "dft", "energy_above_hull_meV_per_atom": 31, "magnetic_order": "none"}, "notes_on_the_results": {"notes": ["Without the coupling, the valence edge at Γ has three levels within 272 meV. With it, the second pair of levels there lies 199 meV lower than the first, and the third 835 meV lower. That fits one threefold level which the crystal field has split, with a split-off energy of 706 meV, though the levels' orbitals weren't examined.", "Without the coupling, the conduction edge isn't a threefold level that lies clear of the other bands, so it gets no split-off energy.", "Spins at the valence edge: the band's two branches lie 33 meV apart. The edge lies 0.039 Å⁻¹ from Γ, where time reversal makes them meet, and 5.4 meV higher than the band there. Near Γ they part by 2αk, with a linear coefficient α of 0.40 eV Å across [0 0 1] and next to nothing along it. The spins turn the opposite way to k as k goes round the point, in Dresselhaus's pattern. Their component along any one axis makes up at most 50% of their squared length, with each direction of k weighted by its splitting squared. Rashba's pattern makes up 0% of the spins' squared length, with the same weights.", "Spins at the conduction edge: the band's two branches lie within 1 meV of each other. Near Γ they have no splitting that is linear in k, or one with a coefficient under 0.05 eV Å. The fit gives about 0.041, which is too small to be resolved here."]}, "run_times": {"this_property": ["r²SCAN single point, 2 runs (8 atoms): 10 s (32 k-points) and 19 s (144 k-points) on 4 vCPUs (Intel Xeon).", "r²SCAN single point with band energies, 2 runs (8 atoms, 32 k-points): 9 s (bands at 3 k-points) and 28 s (bands at 53 k-points) on 4 vCPUs (Intel Xeon).", "r²SCAN+SOC single point with band energies (8 atoms, 32 k-points, with a search for the band edges over many further k-points): 12 s on 16 vCPUs (AMD EPYC).", "Together these used 7.6 vCPU-minutes."]}}